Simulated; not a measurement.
{"formula": "La2Co3NiP4", "space_group": "P-4m2", "property": "magnetocrystalline anisotropy and orbital moments", "method": {"name": "r²SCAN with spin–orbit coupling, in the projected form, by second variation, summed by tetrahedra", "program": "dft", "known_error": "On 20 ferromagnetic metals in our tests, given their measured structures and orders, it had the measured easy direction for 16 and the anisotropy constant within a factor of two for 10, but another order can reverse its sign. r²SCAN has no unique form for spins that can tilt. On 60 random magnets with small cells, in the DFT code but with smearing, older PAW data and coarser k-meshes, the spin–orbit part in its multicollinear form, which we trust less, differed from the projected form's by a median of 21%, and had the other sign for 6. In the projected form, second variation came within 10% of self-consistent runs for 56 of the 58 of those that had both."}, "notes": ["The anisotropy is for 0 K, and includes the dipolar energy. We haven't tested the orbital moments against measurements.", "The remaining notes are on the crystal's structure and ground state.", "r²SCAN puts the magnetic metals Cr, Fe and Co too low in energy beside many of their compounds, so one that has been made can seem unstable, most of all where that element is among its competing phases.", "r²SCAN can give a metal moments that are too large, or that the real one lacks, and can choose the wrong order."], "values": {"anisotropy_constant_MJ_per_m3": -0.14, "anisotropy_energy_meV_per_magnetic_atom": -0.13, "easy_plane_at_right_angles_to": "c", "direction_is_clear_of_the_k_point_error": true, "orbital_moments_μB": {"spins along c": {"La": -0.005, "Co1": 0.067, "Co2": 0.002, "Ni": 0.027}, "spins along a": {"La": -0.004, "Co1": 0.056, "Co2": 0.006, "Ni": 0.009}}}, "structure": {"cell": {"a": 4.047, "c": 9.265}, "sites": [["La", "2g", 0, 0.5, 0.2547], ["Co", "1a", 0, 0, 0], ["Co", "2g", 0, 0.5, 0.6071], ["Ni", "1b", 0.5, 0.5, 0], ["P", "1c", 0.5, 0.5, 0.5], ["P", "1d", 0, 0, 0.5], ["P", "2g", 0, 0.5, 0.8666]], "relaxed_in": "r²SCAN", "starting_structure": "a calculated one from the Alexandria database"}, "ground_state": {"method": "r²SCAN", "program": "dft", "energy_above_hull_meV_per_atom": 44, "magnetic_order": "antiferromagnetic"}, "notes_on_the_results": {"notes": ["In the calculated order, spins are parallel out to 9.05 Å, and opposed in all of the Co1–Co1 pairs at 9.26 Å and in all at 10.11 Å. An element's sites are numbered as they come in the structure. The real crystal's pattern can be another.", "Spin–orbit coupling is added to the collinear state by second variation. In r²SCAN the spin moments within atomic spheres are Co1 ±1.34, Co2 ±0.07, Ni ±0.33 μB. The magnetic atoms are taken to be those of Co1.", "The spins lie in the plane at right angles to c. Along c they cost 0.128 meV per magnetic atom more, so K = −0.135 MJ/m³, to within about 0.009 from the k-points and how they are summed.", "In meV per magnetic atom, the energy along a less that along c is made of −0.122 from spin–orbit coupling in second variation with smearing, +0.012 from removing the smearing and −0.018 from the dipolar fields between the atoms (without a sample's shape). Half the change in each element's spin–orbit energy is La −0.032, Co −0.046, Ni −0.055, P +0.015. That splits what two elements cause together equally between them, and would add up to the first part if second order were exact.", "Orbital moments are means over a site's atoms, projected on orthogonalised (Löwdin) atomic orbitals, in second variation, and positive where parallel to the atom's spin.", "The dipolar part is summed over the spin density of the run without spin–orbit coupling. It leaves out each atom's field on itself, taking an atom to be all the points that lie nearest to it.", "In its projected form, r²SCAN sees the spin density only along the direction that is being tested, so a tilt of the spins away from that direction has no exchange field.", "The finest k-mesh has 1,296 points. The directions' energies are summed on it by tetrahedra, which have no smearing but converge more slowly with the k-mesh. The density, the spin and orbital moments and the elements' shares have a Gaussian smearing of 0.1 eV. The PAW data and the cutoff, of 561 eV, are the defaults of the DFT code."]}, "run_times": {"this_property": ["r²SCAN single point (20 atoms, 162 k-points, spin-polarised): 57 s on 8 vCPUs (Intel Xeon).", "NumPy and SciPy, dipolar sum over the spin density: 11 s on 8 vCPUs (Intel Xeon).", "r²SCAN single point with force-theorem magnetic anisotropy, continued from the converged state, 2 runs (20 atoms, 162 k-points, spin-polarised): 4.7 min and 18 min (1,296-point k-mesh for the non-self-consistent bands) on 8 vCPUs (Intel Xeon).", "Together these used 3.1 vCPU-hours."]}}